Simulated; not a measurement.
{"formula": "MgPd8Au2", "space_group": "C2/m", "property": "relaxed structure and formation energy", "method": {"name": "r²SCAN", "program": "dft", "known_error": "On alloys and other crystals with few anions or none in our tests, it missed measured formation enthalpies by 0.05 eV per atom and volumes by 1.5% on average. Its competing phases and elements may have used any of our builds. Put on one zero, their energies agreed within 0.13 meV per atom in nine of ten, but about one magnetic run in fifty ended in another state."}, "notes": ["A learned potential took the relaxation's first steps, and DFT finished it. No distortion of lower symmetry was looked for, except any that an order of spins or orbitals brings, so the crystal may be unstable against one.", "The values with spin–orbit coupling rest on a further run, with no atom moved and the spins started along c. All the others leave it out.", "The hull is built from a list of measured and predicted phases of these elements, in the same method. Most of those were relaxed by a learned potential and then loosely by DFT, which in a few left the potential's cell as it was.", "In our tests the cohesive energies of 22 transition metals missed by 0.4 eV per atom on average, and a compound carries its elements' errors in proportion.", "The states at the Fermi level are averaged over about 0.1 eV.", "A label such as Pd1 counts that element's sites, in the structure's order.", "The formation energy is relative to hcp Mg, fcc Pd (ferromagnetic in r²SCAN, unlike the real metal; the moments lower that metal by about 10 meV per Pd atom) and fcc Au.", "Our list of phases has no other structure of this formula, so none was compared."], "caution": "Some of these results are doubtful; see the notes after them.", "values": {"formation_energy_eV_per_atom": -0.223, "energy_above_hull_meV_per_atom": 12, "cohesive_energy_eV_per_atom": 3.98, "band_gap_eV": 0.0, "states_at_fermi_level_per_eV_per_atom": 0.98, "unenhanced_sommerfeld_coefficient_mJ_per_K2_per_mol_of_atoms": 2.3, "density_g_per_cm3": 12.4, "volume_Å3_per_atom": 15.46, "magnetic_order": "ferromagnetic", "kind_of_order_is_decided_in_this_method": false, "net_moment_μB_per_formula_unit": 0.93, "formation_energy_with_spin_orbit_eV_per_atom": -0.227, "band_gap_with_spin_orbit_eV": 0.0, "states_at_fermi_level_with_spin_orbit_per_eV_per_atom": 1.06, "dimensions_of_bonding": 3, "is_polar": false, "nearest_neighbours_Å": {"Pd–Pd": 2.75, "Mg–Pd": 2.76, "Pd–Au": 2.79}, "neighbours": {"Mg": "12 Pd (8 at 2.76 and 4 at 2.80 Å) [cuboctahedron]", "Pd1": "8 Pd at 2.75 to 2.83 Å, 1 Mg at 2.76 Å and 3 Au (2 at 2.81 and 1 at 2.85 Å) [cuboctahedron]", "Pd2": "1 Mg at 2.76 Å, 8 Pd (4 at 2.78, 3 at 2.83 and 1 at 2.86 Å) and 3 Au (1 at 2.79 and 2 at 2.80 Å) [cuboctahedron]", "Pd3": "7 Pd at 2.76 to 2.86 Å, 2 Mg at 2.76 Å and 3 Au (2 at 2.83 and 1 at 2.85 Å) [cuboctahedron]", "Pd4": "9 Pd at 2.75 to 2.82 Å, 1 Au at 2.79 Å and 2 Mg at 2.80 Å [cuboctahedron]", "Au": "10 Pd at 2.79 to 2.85 Å and 2 Au at 2.84 Å [cuboctahedron]"}, "shortest_distances_of_other_pairs_Å": {"Mg–Au": 3.94, "Mg–Mg": 3.95}, "lowest_mixture_of_other_formulas": [{"formula": "MgPd6Au2", "space_group": "P4_2/mnm", "share_of_atoms": 0.818, "formation_energy_eV_per_atom": -0.287, "structure_is_from": "Alexandria"}, {"formula": "Pd", "share_of_atoms": 0.182}], "energy_above_that_mixture_meV_per_atom": 12}, "structure": {"cell": {"a": 14.227, "b": 3.954, "c": 6.284, "beta": 105.85}, "sites": [["Mg", "2a", 0, 0, 0], ["Pd", "4i", 0.0884, 0, 0.4492], ["Pd", "4i", 0.1795, 0, 0.9096], ["Pd", "4i", 0.3665, 0, 0.824], ["Pd", "4i", 0.4558, 0, 0.2721], ["Au", "4i", 0.2742, 0, 0.361]], "relaxed_in": "r²SCAN", "before_relaxation": {"source": "a calculated one from the Alexandria database", "space_group": "C2/m", "cell": {"a": 14.343, "b": 4, "c": 6.339, "beta": 105.85}, "sites": [["Mg", "2a", 0, 0, 0], ["Pd", "4i", 0.0884, 0, 0.4495], ["Pd", "4i", 0.1795, 0, 0.9092], ["Pd", "4i", 0.3665, 0, 0.8241], ["Pd", "4i", 0.4558, 0, 0.2723], ["Au", "4i", 0.274, 0, 0.361]]}}, "notes_on_the_results": {"notes": ["The relaxed crystal is itself among the listed phases, one from Alexandria.", "The magnetic order is undecided, since the lowest states are too close to rank with confidence. DFT often gives a metal weak moments that the real one lacks, so this one's may not be real."]}, "run_times": {"relaxation_and_ground_state": ["The learned potential PET-MAD, first guess at the structure, which DFT may not use (11 atoms): 16 s on 4 vCPUs (AMD EPYC).", "r²SCAN single point, 2 runs (11 atoms): 13 s (200 k-points, light settings) and 18 s (72 k-points, spin-polarised) on 4 vCPUs (AMD EPYC).", "r²SCAN single point, 12 runs (11 atoms): from 5 s (200 k-points, spin-polarised, light settings) to 28 s (600 k-points, spin-polarised) on 16 vCPUs (AMD EPYC), summing to 3.3 min.", "r²SCAN relaxation, 2 runs (11 atoms): 18 s (225 k-points, spin-polarised, 5 steps) and 24 s (600 k-points, 4 steps) on 16 vCPUs (AMD EPYC).", "r²SCAN single point with band energies (11 atoms, 600 k-points, bands at 383 k-points, spin-polarised): 37 s on 16 vCPUs (AMD EPYC).", "r²SCAN single point with density of states (11 atoms, 135 k-points, 1,080-point k-mesh for the density of states, spin-polarised): 11 s on 16 vCPUs (AMD EPYC).", "r²SCAN+SOC single point with density of states (11 atoms, 135 k-points, 1,080-point k-mesh for the density of states): 1.8 min on 16 vCPUs (AMD EPYC).", "Together these used 1.8 vCPU-hours."]}}